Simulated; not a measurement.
{"formula": "K2CuIn3Se6", "space_group": "C2/c", "property": "the gap and the moments in a hybrid functional", "method": {"name": "a hybrid functional, starting from the crystal as relaxed in r²SCAN+rVV10", "program": "dft", "settings": {"hybrid": "r2SCANh"}, "run_in": "r²SCANh", "as_run": ["The DFT code calculated the crystal as relaxed in r²SCAN+rVV10, with no atom moved, in r²SCANh, which has 10% exact exchange at every range, with the rest of exchange and correlation from r²SCAN."], "in_general": "Bands and any moments are made self-consistent in the hybrid from the ground state's magnetic order, with atoms held and without spin–orbit coupling. The less a crystal screens, the more exact exchange it needs. In our tests against 125 nonmagnetic solids' measured gaps, HSE06 was mostly nearer where PBE0 gave under 5 eV, which averaged 0.5 too wide. PBE0 was nearer above. Beyond 6.5 eV both fell short. The DFT code gives the levels and the moments, and our own scripts find the band edges among them."}, "notes": ["The DFT code calculated the crystal as relaxed in r²SCAN+rVV10, with no atom moved, in r²SCANh, which has 10% exact exchange at every range, with the rest of exchange and correlation from r²SCAN."], "structure": {"cell": {"a": 11.464, "b": 11.473, "c": 21.231, "beta": 97.87}, "sites": [["K", "8f", 0.0696, 0.1747, 0.0838], ["K", "8f", 0.1538, 0.451, 0.4162], ["Cu", "8f", 0.25, 0.1869, 0.75], ["In", "4e", 0, 0.0613, 0.25], ["In", "4e", 0, 0.5647, 0.25], ["In", "8f", 0.0346, 0.1869, 0.8859], ["In", "8f", 0.2154, 0.437, 0.6138], ["Se", "8f", 0.061, 0.3217, 0.5381], ["Se", "8f", 0.1037, 0.4218, 0.1794], ["Se", "8f", 0.1247, 0.0595, 0.68], ["Se", "8f", 0.1395, 0.2042, 0.3206], ["Se", "8f", 0.1602, 0.3145, 0.82], ["Se", "8f", 0.1686, 0.0521, 0.962]], "relaxed_in": "r²SCAN+rVV10", "starting_structure": "a measured one from the Crystallography Open Database"}, "values": {"band_gap_by_r²SCANh_in_eV": 1.78}, "notes_on_the_results": {"notes": ["Band gap (r²SCANh): 1.78 eV, direct, at Γ. r²SCAN+rVV10's own gap is 1.11 eV, and direct."]}, "run_times": {"this_calculation": ["r²SCANh single point (48 atoms, 4 k-points): 67 s on 32 vCPUs (Intel Xeon)."]}}